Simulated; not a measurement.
{"formula": "C4H21NO6", "space_group": "P2_1/m", "property": "band gap under pressure", "method": {"name": "r²SCAN+rVV10, from cells of slightly less and more volume with the shape and atoms relaxed, at 0 K", "program": "dft", "known_error": "In our tests of r²SCAN on nine mostly stiff crystals without moments, the gap's dE/d ln V was on average 1.0 eV from the measured one and its dE/dP 7 meV per GPa, though a soft crystal's error per GPa can be many times that."}, "notes": ["Its molecules, chains or layers are only weakly bound to one another, so the modulus, and any slope per GPa, is rough.", "The remaining notes are on the crystal's structure and ground state.", "In a crystal of molecules, the gap in r²SCAN+rVV10 was typically 35 to 45% narrower than by G₀W₀ in our tests."], "structure": {"cell": {"a": 7.423, "b": 7.88, "c": 8.47, "beta": 103.34}, "sites": [["C", "4f", 0.1979, 0.1027, 0.1577], ["C", "4f", 0.2325, 0.1518, 0.3372], ["H", "2e", 0.0983, 0.25, 0.9531], ["H", "2e", 0.6535, 0.25, 0.6039], ["H", "2e", 0.6688, 0.25, 0.96], ["H", "2e", 0.8597, 0.25, 0.5899], ["H", "2e", 0.8776, 0.25, 0.0725], ["H", "4f", 0.1169, -0.0133, 0.1286], ["H", "4f", 0.1443, 0.1499, 0.7005], ["H", "4f", 0.1218, 0.1031, 0.39], ["H", "4f", 0.2927, 0.5895, 0.6176], ["H", "4f", 0.2936, 0.5933, 0.8024], ["H", "4f", 0.3301, 0.085, 0.1222], ["H", "4f", 0.3626, 0.0987, 0.4064], ["H", "4f", 0.4561, 0.1497, 0.7426], ["O", "2e", 0.0685, 0.25, 0.7109], ["O", "2e", 0.5378, 0.25, 0.7575], ["O", "2e", 0.7307, 0.25, 0.5233], ["O", "2e", 0.7393, 0.25, 0.0735], ["O", "4f", 0.2999, 0.5146, 0.7124], ["N", "2e", 0.0972, 0.25, 0.0734]], "relaxed_in": "r²SCAN+rVV10", "starting_structure": "a measured one from the Crystallography Open Database"}, "values": {"gap_slope_with_pressure_meV_per_GPa": 157, "gap_slope_with_log_volume_eV": -2.41, "least_direct_gap_slope_with_log_volume_eV": -2.9, "hydrostatic_bulk_modulus_GPa": 15.3}, "ground_state": {"method": "r²SCAN+rVV10", "program": "dft", "energy_above_hull_meV_per_atom": 41, "band_gap_eV": 4.95, "magnetic_order": "none"}, "notes_on_the_results": {"notes": ["With 2% less and more volume (steps of 0.02 in ln V), and the shape and atoms relaxed, the pressure changes by +0.33 and −0.29 GPa, which is a bulk modulus of 15.3 GPa. Each 1% of volume changes a by 0.53%, b by 0.24% and c by 0.29%, and the angles too.", "The r²SCAN+rVV10 gap changes by +49 meV when squeezed and by −47 meV when stretched, so dE/d ln V is −2.41 eV and dE/dP is 157.3 meV per GPa.", "The least direct gap changes by +59 meV when squeezed and by −56 meV when stretched, so its dE/d ln V is −2.90 eV and its dE/dP is 189.3 meV per GPa.", "The remaining notes are on the crystal's structure and ground state.", "Its volume ends 10% smaller than in the measured structure from which it began. The calculation leaves out thermal and zero-point expansion."]}, "run_times": {"this_property": ["r²SCAN+rVV10 relaxation in a fixed cell, 9 runs (64 atoms, 80 k-points): from 19 s (1 step) to 61 s (8 steps) on 16 vCPUs, summing to 5.8 min.", "r²SCAN+rVV10 single point with band energies, 3 runs (64 atoms, 3×3×3 k-mesh): from 12 s (bands at 33 k-points) to 38 s (bands at 48 k-points) on 16 vCPUs (Intel Xeon), summing to 66 s.", "Together these used 1.8 vCPU-hours."]}}